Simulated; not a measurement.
{"formula": "C15H15NO5", "space_group": "P-1", "property": "band gap", "method": {"name": "HSE06, without phonons or spin–orbit coupling, but for the values that name the coupling", "program": "dft", "known_error": ""}, "notes": ["Coordinates of k are in the reciprocal axes of the conventional cell."], "structure": {"cell": {"a": 7.185, "b": 8.877, "c": 11.063, "alpha": 67.62, "beta": 81.13, "gamma": 86.84}, "sites": [["C", "2i", 0.1097, 0.097, 0.0936], ["C", "2i", 0.1116, 0.1597, 0.558], ["C", "2i", 0.1585, 0.5029, 0.8188], ["C", "2i", 0.2266, 0.0652, 0.2019], ["C", "2i", 0.2981, 0.5987, 0.4221], ["C", "2i", 0.2832, 0.6892, 0.6083], ["C", "2i", 0.3218, 0.5077, 0.2355], ["C", "2i", 0.3217, 0.6329, 0.2829], ["C", "2i", 0.3325, 0.5428, 0.1016], ["C", "2i", 0.3311, 0.7967, 0.1931], ["C", "2i", 0.3271, 0.7148, 0.4677], ["C", "2i", 0.3469, 0.7042, 0.013], ["C", "2i", 0.3471, 0.8306, 0.0582], ["C", "2i", 0.3838, 0.1203, 0.6582], ["C", "2i", 0.4013, 0.8781, 0.369], ["H", "2i", 0.0446, -0.0132, 0.0983], ["H", "2i", 0, 0.182, 0.105], ["H", "2i", 0.0481, 0.2317, 0.6144], ["H", "2i", 0.0788, 0.2093, 0.4575], ["H", "2i", 0.0654, 0.0332, 0.6078], ["H", "2i", 0.0696, 0.5993, 0.8344], ["H", "2i", 0.0802, 0.3892, 0.8563], ["H", "2i", 0.1952, 0.1522, -0.0031], ["H", "2i", 0.2502, 0.4785, 0.4899], ["H", "2i", 0.2846, 0.489, 0.8657], ["H", "2i", 0.3136, 0.3821, 0.3043], ["H", "2i", 0.3304, 0.4434, 0.068], ["H", "2i", 0.3589, 0.7344, 0.9072], ["H", "2i", 0.3592, 0.954, -0.0136], ["H", "2i", 0.3609, 0.9744, 0.4067], ["O", "2i", 0.2319, 0.1633, 0.2547], ["O", "2i", 0.2116, 0.5393, 0.6804], ["O", "2i", 0.291, 0.0841, 0.766], ["O", "2i", 0.3025, 0.7907, 0.6544], ["O", "2i", 0.3136, 0.1663, 0.5448], ["N", "2i", 0.3223, 0.9187, 0.2465]], "relaxed_in": "r²SCAN+rVV10", "starting_structure": "a measured one from the Crystallography Open Database"}, "values": {"band_gap_eV": 3.42, "gap_type": "indirect", "valence_top_at": "Γ", "conduction_bottom_at": "zone-boundary point k = (0.5, −0.5, 0)", "least_direct_gap_eV": 3.47, "least_direct_gap_at": "Γ", "band_gap_with_spin_orbit_eV": 3.42}, "ground_state": {"method": "r²SCAN+rVV10", "program": "dft", "energy_above_hull_meV_per_atom": 211, "band_gap_eV": 2.65, "magnetic_order": "none"}, "notes_on_the_results": {"notes": ["Spin–orbit coupling doesn't change the gap in r²SCAN on this structure, and so is taken not to change HSE06's."]}, "run_times": {"this_property": ["HSE06 single point with band energies (72 atoms, 18 k-points, bands at 6 k-points): 47 s on 32 vCPUs (Intel Xeon).", "r²SCAN single point, 2 runs (72 atoms): 7 s (18 k-points) and 34 s (72 k-points) on 16 vCPUs.", "r²SCAN single point with band energies, 2 runs (72 atoms, 18 k-points): 21 s (bands at 30 k-points) and 66 s (bands at 77 k-points) on 16 vCPUs (Intel Xeon).", "r²SCAN+SOC single point with band energies (72 atoms, 18 k-points, with a search for the band edges over many further k-points): 39 s on 16 vCPUs (Intel Xeon).", "Together these used 70 vCPU-minutes.", "Of these, the runs added for a study of the band edges with spin–orbit coupling (methods run: r²SCAN, r²SCAN+SOC) used 45 vCPU-minutes.", "A calculation may also rest on runs that weren't added for it."]}}